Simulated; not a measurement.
{"formula": "YAl3(BO3)4", "space_group": "R32", "property": "electronic permittivity and Born charges", "method": {"name": "HSE06 perturbation theory, with the ions held, on the structure from r²SCAN", "program": "dft", "known_error": "In our tests of HSE06 on 19 crystals without moments, the electronic permittivity was typically 2% from the measured one, and at worst 35% too low."}, "notes": ["The indices and the reflectance, at normal incidence, hold well below the gap and above the vibrations, and the polarisability is by Clausius and Mossotti's relation. A single permittivity is a mean over directions, and the single index and the reflectance follow from the mean electronic permittivity. The principal indices are listed lowest first, and the birefringence is their spread.", "Tensors have x along a and y in the plane of a and b, and a Born tensor is that of the atom at its site's listed position, with a row for each direction of the field. An element's sites are numbered in the structure's order.", "The structure's stability wasn't tested in HSE06.", "The remaining notes are on the crystal's structure and ground state.", "The gap in r²SCAN is typically 20 to 30% too narrow, by our tests."], "values": {"electronic_permittivity": 3.01, "refractive_index": 1.74, "principal_refractive_indices": [1.687, 1.76, 1.76], "birefringence": 0.073, "reflectance_below_the_gap": 0.072, "electronic_polarisability_Å3_per_formula_unit": 17.2, "electronic_permittivity_tensor": [[3.1, 0, 0], [0, 3.1, 0], [0, 0, 2.85]], "born_charges_e": [{"site": "Y", "mean": 3.77, "tensor": [[3.82, 0, 0], [0, 3.82, 0], [0, 0, 3.67]]}, {"site": "Al", "mean": 3.21, "tensor": [[3.2, 0, 0], [0, 3.26, 0.05], [0, 0.07, 3.18]]}, {"site": "B1", "mean": 2.28, "tensor": [[2.86, 0, 0], [0, 2.86, 0], [0, 0, 1.11]]}, {"site": "B2", "mean": 2.22, "tensor": [[2.54, 0, 0], [0, 2.93, 0.15], [0, -0.02, 1.2]]}, {"site": "O1", "mean": -1.83, "tensor": [[-2.6, 0, 0], [0, -1.43, -0.26], [0, -0.21, -1.45]]}, {"site": "O2", "mean": -1.86, "tensor": [[-2.52, 0, 0], [0, -1.61, -0.13], [0, -0.08, -1.43]]}, {"site": "O3", "mean": -1.89, "tensor": [[-1.78, -0.33, -0.35], [-0.33, -2.33, 0.06], [-0.34, 0.08, -1.55]]}]}, "measured": ["Measured: refractive index 1.7553 (at 1064 nm, in the basal plane).", "Measured: size of the birefringence 0.068 (single crystal, at 1064 nm).", "Measured: size of the birefringence 0.0684 (at 1064 nm)."], "structure": {"cell": {"a": 9.286, "c": 7.224}, "sites": [["Y", "3a", 0, 0, 0], ["Al", "9d", 0.4441, 0, 0], ["B", "3b", 0, 0, 0.5], ["B", "9e", 0.557, 0, 0.5], ["O", "9e", 0.1488, 0, 0.5], ["O", "9e", 0.4087, 0, 0.5], ["O", "18f", 0.0332, 0.816, 0.1881]], "relaxed_in": "r²SCAN", "starting_structure": "a calculated one from the Materials Project"}, "ground_state": {"method": "r²SCAN", "program": "dft", "energy_above_hull_meV_per_atom": 0, "magnetic_order": "none"}, "run_times": {"this_property": ["HSE06 single point (20 atoms, 3×3×3 k-mesh): 13 s on 16 vCPUs (AMD EPYC).", "HSE06 DFPT permittivity and Born charges with their ground state (20 atoms, 3×3×3 k-mesh): 94 s on 16 vCPUs (AMD EPYC).", "Together these used 29 vCPU-minutes."]}}